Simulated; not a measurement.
{"formula": "Li5ReN4", "space_group": "Pmmn", "property": "relaxed structure and formation energy", "method": {"name": "r²SCAN", "program": "dft", "known_error": "On compounds other than oxides and halides in our tests, it missed measured formation enthalpies by 0.06 eV per atom and volumes by 1.6% on average. Its competing phases and elements may have used any of our builds. Put on one zero, their energies agreed within 0.13 meV per atom in nine of ten, but about one magnetic run in fifty ended in another state."}, "notes": ["A learned potential took the relaxation's first steps, and DFT finished it. No distortion of lower symmetry was looked for, except any that an order of spins or orbitals brings, so the crystal may be unstable against one.", "The values with spin–orbit coupling rest on a further run, with no atom moved. All the others leave it out.", "The hull is built from a list of measured and predicted phases of these elements, in the same method. Most of those were relaxed by a learned potential and then loosely by DFT, which in a few left the potential's cell as it was.", "In our tests the cohesive energies of 22 transition metals missed by 0.4 eV per atom on average, and a compound carries its elements' errors in proportion.", "A label such as Li1 counts that element's sites, in the structure's order.", "The formation energy is relative to bcc Li, hcp Re and N₂ molecules.", "Our list of phases has no other structure of this formula, so none was compared.", "The gap in r²SCAN is typically 20 to 30% too narrow, by our tests."], "values": {"formation_energy_eV_per_atom": -0.795, "energy_above_hull_meV_per_atom": 0, "cohesive_energy_eV_per_atom": 4.25, "band_gap_eV": 3.32, "gap_is_direct": true, "least_direct_gap_eV": 3.32, "density_g_per_cm3": 4.28, "volume_Å3_per_atom": 10.74, "magnetic_order": "none", "formation_energy_with_spin_orbit_eV_per_atom": -0.788, "band_gap_with_spin_orbit_eV": 3.32, "least_direct_gap_with_spin_orbit_eV": 3.32, "dimensions_of_bonding": 3, "is_polar": false, "nearest_neighbours_Å": {"Re–N": 1.81, "Li–N": 2.04}, "neighbours": {"Li1": "4 N at 2.10 Å [LiN₄ tetrahedron, angles 105 to 120°]", "Li2": "4 N at 2.04 to 2.19 Å [LiN₄, with angles of 85 to 125°]", "Re": "4 N (2 at 1.81 and 2 at 1.82 Å) [ReN₄ tetrahedron, angles 107 to 114°]", "N1": "1 Re at 1.82 Å and 5 Li (2 at 2.07, 1 at 2.10 and 2 at 2.14 Å)", "N2": "1 Re at 1.81 Å and 5 Li (2 at 2.04, 1 at 2.10 and 2 at 2.19 Å)"}, "shortest_distances_of_other_pairs_Å": {"Li–Li": 2.48, "Li–Re": 2.66}, "lowest_mixture_of_other_formulas": [{"formula": "Li6ReN4", "space_group": "P4_2/nmc", "share_of_atoms": 0.88, "formation_energy_eV_per_atom": -0.722, "structure_is_from": "the Materials Project"}, {"formula": "LiReN2", "space_group": "P6_3/mmc", "share_of_atoms": 0.08, "formation_energy_eV_per_atom": -0.665, "structure_is_from": "our own calculations"}, {"formula": "N2", "space_group": "Pa-3", "share_of_atoms": 0.04, "formation_energy_eV_per_atom": -0.016, "structure_is_from": "the Materials Project"}], "energy_above_that_mixture_meV_per_atom": -106}, "structure": {"origin_choice": 2, "cell": {"a": 6.602, "b": 6.683, "c": 4.866}, "sites": [["Li", "2a", 0.25, 0.25, 0.1983], ["Li", "8g", 0.0127, 0.5514, 0.2553], ["Re", "2b", 0.25, 0.75, 0.7775], ["N", "4e", 0.25, 0.5219, 0.9815], ["N", "4f", 0.5204, 0.25, 0.427]], "relaxed_in": "r²SCAN", "before_relaxation": {"source": "a calculated one from the Materials Project", "space_group": "Pmmn", "origin_choice": 2, "cell": {"a": 6.603, "b": 6.679, "c": 4.868}, "sites": [["Li", "2a", 0.25, 0.25, 0.1961], ["Li", "8g", 0.0136, 0.5499, 0.256], ["Re", "2b", 0.25, 0.75, 0.7777], ["N", "4e", 0.25, 0.5204, 0.9821], ["N", "4f", 0.5188, 0.25, 0.4274]]}}, "notes_on_the_results": {"notes": ["Through its 4 N, Li1 shares edges with 4 Li, and corners with 8 Li (Li–N–Li 94 to 112°) and 4 Re. Through its 4 N, Li2 shares edges with 3 Li and 1 Re, and corners with 10 Li (Li–N–Li 81 to 170°) and 2 Re. Through its 4 N, Re shares edges with 4 Li, and corners with 12 Li.", "The relaxed crystal is itself among the listed phases, one from the Materials Project, and the Materials Project or the COD lists a sample in its space group.", "No moments survive from a start with parallel spins.", "The band gap is direct, at Γ."]}, "run_times": {"relaxation_and_ground_state": ["r²SCAN single point, 3 runs (20 atoms): from 6 s (36 k-points) to 18 s (200 k-points) on 4 vCPUs (AMD EPYC), summing to 39 s.", "r²SCAN relaxation (20 atoms, 48 k-points, 6 steps): 16 s on 4 vCPUs (AMD EPYC).", "r²SCAN single point with band energies (20 atoms, 48 k-points, bands at 84 k-points): 6 s on 16 vCPUs (AMD EPYC).", "r²SCAN single point with band energies (20 atoms, 48 k-points, bands at 14 k-points): 7 s on 4 vCPUs (AMD EPYC).", "r²SCAN+SOC single point with band energies (20 atoms, 36 k-points, bands at 12 k-points): 9 s on 16 vCPUs (AMD EPYC).", "Together these used 8.1 vCPU-minutes."]}}